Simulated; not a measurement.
{"formula": "Ca2Ru2Zn", "space_group": "Immm", "property": "Bader charges", "method": {"name": "r²SCAN, with Bader's analysis of the density", "program": "our DFT code", "known_error": "In our tests on over 100 crystals, our DFT code's and VASP's mean charges of an element differed by 0.01 e in the median, and by about 0.3 e at most, in perchlorates, where our DFT code's match a calculation with all the electrons."}, "notes": ["A Bader charge is not an oxidation state: in a salt it's usually smaller, and in an alloy it also counts how the atoms share the space.", "Our own script averages the atoms' charges, and gives any maximum of the density on a bond between two like atoms of a non-metal or metalloid to those atoms.", "Electrons between the atoms, as in an electride, count as an atom's unless the density has a maximum there."], "structure": {"cell": {"a": 4.526, "b": 4.876, "c": 9.332}, "sites": [["Ca", "4i", 0, 0, 0.3044], ["Ru", "4g", 0, 0.2585, 0], ["Zn", "2b", 0, 0.5, 0.5]], "relaxed_in": "r²SCAN", "starting_structure": "a calculated one from the Alexandria database"}, "values": {"mean_charges_e": {"Ca": 1.31, "Ru": -1.18, "Zn": -0.27}, "mean_basin_volumes_Å3": {"Ca": 14.4, "Ru": 27.2, "Zn": 19.8}}, "ground_state": {"method": "r²SCAN", "program": "our DFT code", "energy_above_hull_meV_per_atom": 9, "magnetic_order": "none"}, "run_times": {"this_property": ["Our DFT code, r²SCAN single point with Bader charges (5 atoms, 864 k-points): 18 s on 4 vCPUs (AMD EPYC)."]}}